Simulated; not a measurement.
{"formula": "Li7NbO6", "space_group": "R3", "property": "point defect", "of": {"defect": "Ti on Nb's site"}, "method": {"name": "r²SCAN supercell at one k-point, searched from several starting structures in PBEsol, relaxed in VASP, given its energies by single points in our DFT code, corrected for its size, and set against HSE06's band edges", "program": "VASP 6.6.1 for the supercells' structures, with our DFT code for their energies, our DFT code for the band edges and the permittivity, and pydefect 0.10.1 for the correction", "known_error": "Twenty-four acceptors' levels were 0.26 eV from measured ones on average, and mostly too deep, and localised holes were up to 0.8 eV too deep; formation energies were 0.5 eV off for Schottky and Frenkel pairs, nearly all in halides, and a like calculation of neutral oxygen vacancies was 0.8 eV off. All those tests but the oxygen vacancies' had VASP's energies for the supercells, and not our DFT code's. The cells weren't relaxed again in our DFT code, which would usually change the energies only slightly. A capture's relaxation and emission peak are more sensitive to that."}, "notes": ["Charges from +1 to −1 were calculated, in a supercell of 84 atoms whose images lie 9.7 Å apart. There, at one mean-value k-point, away from Γ, VASP relaxed eleven defect structures with PBEsol, and then, with r²SCAN, the best at each charge that the defect held. A relaxation stops, often at its first step in the second functional, once it is predicted to gain under 4 meV more in the first or 8 meV in the second, and that gain is counted. One that runs out of steps may have up to 50 meV left. The size correction (after Kumagai and Oba) uses a static permittivity of 12.5 to 15.8 by axis.", "Where Ti has a partly filled d or f shell, its levels are less sure, since r²SCAN misplaces such a shell.", "Each charge's spin was chosen at a k-point that splits degenerate levels, and in PBEsol unless another came close there, so a higher one may be the true one. Only the nearest neighbours are listed, so longer bonds may be left out. In such a compound of Nb, HSE06's gap may be too wide as well as too narrow, and the levels' depths err with it. The edges' error also passes into the formation energies of charged states, and of those with a shallow or localised carrier.", "The remaining notes are on the crystal's structure and ground state.", "In a wide-gap oxide of Ti, V, Nb, Ta, Mo or W, the gap in r²SCAN is typically 0 to 15% below the measured edge of absorption, by our tests."], "caution": "Some of these results are doubtful; see the notes after them.", "structure": {"cell": {"a": 5.516, "c": 14.576}, "sites": [["Li", "3a", 0, 0, 0], ["Li", "9b", 0.0065, 0.3886, 0.4619], ["Li", "9b", 0.0151, 0.7278, 0.5645], ["Nb", "3a", 0, 0, 0.3477], ["O", "9b", 0.0486, 0.6771, 0.095], ["O", "9b", 0.0549, 0.3531, 0.932]], "relaxed_in": "r²SCAN", "starting_structure": "a calculated one from the Materials Project"}, "values": {"host_band_gap_eV": 5.36, "stable_charges": [1, 0, -1], "transition_levels": [{"charges": "+1/0", "above_valence_band_eV": null, "below_conduction_band_eV": null}, {"charges": "0/-1", "above_valence_band_eV": 1.78, "below_conduction_band_eV": 3.58, "kind": "hole localised at the defect"}], "formation_energy_with_fermi_level_at_valence_band_top_eV": {"+1": null, "0": 0.93, "-1": 2.71}, "formation_energy_with_fermi_level_in_mid_gap_eV": 0.03, "growth_for_these_energies": {"favours_the_defect": "most", "chemical_potentials_from_elements_at_0_K_eV": {"Ti": -9.18, "Nb": -9.48}, "in_equilibrium_with": ["the phases into which the crystal would decompose, in its place", "O₂ gas at 1000 K and 1 bar", "solid Li₈Nb₂O₉ from the Materials Project", "solid Li₄TiO₄ from the Materials Project"]}, "unpaired_electrons": {"+1": 2, "0": 1, "-1": 0}, "capture_of_a_carrier": {"charge_before": 0, "captures": "electron", "zero_phonon_line_eV": 3.58, "relaxation_energy_eV": 1.31, "mean_phonon_energy_meV": 68, "huang_rhys_factor": 19.2, "classical_barrier_to_nonradiative_capture_eV": 0.98, "emission_peak_if_radiative_eV": 2.27, "emission_width_at_300_K_eV": 0.76}}, "ground_state": {"method": "r²SCAN", "program": "our DFT code", "energy_above_hull_meV_per_atom": 39, "magnetic_order": "none"}, "notes_on_the_results": {"notes": ["The perfect crystal gains by a distortion that a defect or a carrier set off in another calculation, so it is probably unstable at 0 K, and these numbers are for the undistorted form.", "Aligned by the mean electrostatic potential, HSE06's valence-band top lies 0.77 eV below r²SCAN's, and its conduction-band bottom 0.41 eV above r²SCAN's, whose gap is 4.19 eV with the supercell's settings. Unless it is said below, a deep level stays put while those edges move, so its depth changes by that edge's shift.", "The formation energies and levels are from single points in our DFT code with r²SCAN, at the same k-point, on the structures that VASP relaxed: the perfect cell's and the defect's at charges of +1, 0 and −1, and also as the trapped hole distorts it. The elements' energies are our DFT code's too, as the chemical potentials are. The structures, the spins, the orbitals that decide which states count and the relaxation that follows a capture are VASP's. So are r²SCAN's own gap and band edges above, and the energy by which the perfect crystal traps a carrier, which therefore compares only roughly with the energies here.", "At the level (0/−1) the hole is localised on a pair of O that were 2.73 Å apart. Its energy is taken from the orbital that it empties, in the distorted cell with that orbital filled, since r²SCAN would spread it out, and moves with the valence-band top from r²SCAN to HSE06.", "At a charge of −1, it has 6 O at 1.97 to 2.04 Å, where Nb had 6 O at 1.98 to 2.03 Å. At a charge of +1, with two unpaired electrons and 64% of the atoms' spin on three O, it has 6 O at 1.87 to 2.12 Å, where Nb had 6 O at 1.98 to 2.03 Å. At a charge of 0 the defect has the localised hole. It is shared by two O, which close from 2.73 to 2.41 Å and hold 55% and 30% of its orbital.", "These energies put the crystal 39 meV per atom above its competing phases of other formulas, so it is taken as level with them, which narrows the chemical potentials' range or fixes them.", "At a charge of 0 the defect can capture an electron from the conduction-band bottom, which frees 3.58 eV. The atoms then move, by 3.3 amu^½ Å in mass-weighted distance, and give 1.31 eV to phonons, so the emission peaks at 2.27 eV. Of that relaxation, 0.44 eV is the correction for the cell's size, mostly for the ions' polarisation beyond it. The motion and its forces are only those within the cell. By the forces that set off that motion, the phonons' mean energy is 68 meV, and so the Huang–Rhys factor is 19. That makes the band 0.71 eV wide at half its height in the cold, and 0.76 eV at 300 K. The two states' parabolas cross 0.98 eV up, which is the classical barrier to capture without light. Any error in HSE06's gap passes into these energies. Stiff modes rule the phonons' mean energy, so the Huang–Rhys factor is a lower bound. This isn't the light of a transition within Ti's own d or f shells, which wasn't calculated. The electron is taken from its band's edge, though by this method it first traps itself in this crystal, by 0.83 eV, which would lower the zero-phonon line by as much. In our tests in GaN, this method's emission peaks were 0.15 to 0.9 eV too low.", "At a charge of +1 the second hole comes out 1.59 eV less deep than the first, but from plain r²SCAN, which tends to spread such carriers. So that charge may well lie lower, and its energy and levels aren't settled. By this method a hole also traps itself in the perfect crystal, by 0.87 eV, so no more than the rest of its depth binds it to the defect.", "These numbers aren't settled, and are only for information. With the Fermi level at the valence-band top, the formation energy came out at 0.74 eV at a charge of +1. Counted from the valence-band top, the runs put the level (+1/0) at 0.19 eV.", "O₂ is taken as no richer than at 1000 K and 1 bar, and all else is at 0 K. With the Fermi level less than 2.65 eV below the conduction-band bottom its energy is below zero, so it would form until it had pushed the Fermi level back."]}, "run_times": {"this_property": ["Our DFT code, r²SCAN single point (14 atoms, 4×4×4 k-mesh): 5 s on 4 vCPUs (Intel Xeon Platinum 8124M).", "Our DFT code, HSE06 single point with band energies (14 atoms, 50 k-points, bands at 4 k-points): 50 s on 16 vCPUs (Intel Xeon).", "Our DFT code, r²SCAN single point with band energies (14 atoms, 196 k-points, bands at 4 k-points): 6 s on 4 vCPUs (AMD EPYC 9R45).", "Our DFT code, r²SCAN DFPT Γ-point phonons, permittivity and Born charges with their ground state (14 atoms, 4×4×4 k-mesh, further k-points of its own for the field's response): 20 s on 16 vCPUs (AMD EPYC).", "pydefect, finite-size charge corrections, 19 runs: 2 to 5 s each on 4 vCPUs, summing to 53 s.", "Our DFT code, r²SCAN single point, 5 runs (84 atoms, 1 k-point): from 20 s to 80 s (spin-polarised) on 4 vCPUs (Intel Xeon), summing to 3.9 min.", "Our DFT code, r²SCAN single point with band energies (14 atoms, 196 k-points, bands at 16 k-points): 64 s on 4 vCPUs (Intel Xeon).", "Its runs, timed or not, include those on the perfect crystal, and any on an element, but not those behind its hull of competing phases."]}}